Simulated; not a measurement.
{"formula": "K9InSe7", "space_group": "P2_1/c", "property": "orbital make-up of the electronic states", "method": {"name": "r²SCAN+rVV10, with Löwdin's projections of the states", "program": "our DFT code", "known_error": "In our tests on 61 crystals, our DFT code and VASP agreed within 0.05 eV on a centre and 1 point on a share nine times in ten, but another choice of orbitals often changes a share by 10 to 60% of itself, and typically moves a centre by 0.1 eV, or by 0.3 for an early metal's d and 0.7 for a metal's p."}, "notes": ["Our DFT code projects the states on free atoms' orbitals, made orthogonal by Löwdin's method, and our own script averages over energy, so counts and shares are approximate.", "A shell's centre is the mean energy of the middle 80% of its filled states, over all its element's atoms, and its marks are the means around their 10% and 90% points. Its count includes its share of the bonds, so a formally empty shell has one too.", "Energies are from the valence-band top, and states are counted down to −17 eV. A shell may have gaps between its marks, so its centre is a mean and needn't be a level. Weight in a distant band can pull a mark far out, and the centre too.", "The shares of the highest filled and the lowest empty state are means over any states that are degenerate with them. Those within 0.3 eV can differ, since a flatter band nearby can outweigh that state.", "The rest of the states lies in shells that aren't named, such as most elements' outer s, or in no orbital, as between the atoms. Most metals' empty p shells aren't projected on, so their neighbours' counts and shares take in part of that weight.", "These states are calculated without spin–orbit coupling, which would split In 5p and Se 4p.", "The remaining notes are on the crystal's structure and ground state.", "The gap in r²SCAN+rVV10 is typically 20 to 30% too narrow, by our tests."], "structure": {"cell": {"a": 11.162, "b": 8.146, "c": 24.792, "beta": 102.44}, "sites": [["K", "4e", 0.0143, 0.0793, 0.2717], ["K", "4e", 0.1176, 0.1377, 0.4514], ["K", "4e", 0.1638, 0.0435, 0.0651], ["K", "4e", 0.236, 0.5631, 0.091], ["K", "4e", 0.2663, 0.564, 0.7155], ["K", "4e", 0.2904, 0.0708, 0.7994], ["K", "4e", 0.3565, 0.5854, 0.4577], ["K", "4e", 0.4256, 0.0625, 0.4213], ["K", "4e", 0.4576, 0.2346, 0.667], ["In", "4e", 0.0555, 0.6997, 0.3726], ["Se", "4e", 0.034, 0.1143, 0.8519], ["Se", "4e", 0.0912, 0.7448, 0.9776], ["Se", "4e", 0.1566, 0.1893, 0.679], ["Se", "4e", 0.236, 0.6842, 0.8346], ["Se", "4e", 0.3772, 0.2334, 0.5323], ["Se", "4e", 0.4372, 0.6202, 0.624], ["Se", "4e", 0.4749, 0.667, 0.1956]], "relaxed_in": "r²SCAN+rVV10", "starting_structure": "a calculated one from the Materials Project"}, "values": {"filled_shells": {"K 3p": {"electrons_per_atom": 6.0, "centre_eV": -13.41, "lower_mark_eV": -13.6, "upper_mark_eV": -13.1}, "In 5s": {"electrons_per_atom": 1.0, "centre_eV": -5.54, "lower_mark_eV": -11.6, "upper_mark_eV": -4.5}, "In 5p": {"electrons_per_atom": 1.7, "centre_eV": null, "lower_mark_eV": null, "upper_mark_eV": -1.9}, "Se 4p": {"electrons_per_atom": 5.1, "centre_eV": -1.02, "lower_mark_eV": -2.9, "upper_mark_eV": -0.2}}, "shares_within_0.3_eV_of_the_valence_band_top_percent": {"Se 4p": 95, "the rest": 5}, "shares_within_0.3_eV_of_the_conduction_band_bottom_percent": {"Se 4p": 74, "In 5s": 1, "the rest": 25}, "shares_of_the_highest_filled_state_percent": {"Se 4p": 95, "the rest": 4}, "shares_of_the_lowest_empty_state_percent": {"Se 4p": 63, "In 5s": 2, "the rest": 35}}, "ground_state": {"method": "r²SCAN+rVV10", "program": "our DFT code", "energy_above_hull_meV_per_atom": 0, "magnetic_order": "none"}, "notes_on_the_results": {"notes": ["Part of In 5p lies far down, among the s bands, which pull its lower mark down to −11.6 eV, and can pull its centre too, which comes out at −4.53 eV, so neither is given as a value.", "The highest energy at which K 3p holds most of the states is −13.06 eV, and the next band begins 0.20 eV above that."]}, "run_times": {"this_property": ["Our DFT code, r²SCAN+rVV10 single point with density of states (68 atoms, 3×3×3 k-mesh, 105-point k-mesh for the density of states): 23 min on 16 vCPUs (Intel Xeon)."]}}